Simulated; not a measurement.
{"formula": "Na2AcPuO6", "space_group": "P2_1/c", "property": "magnetic ordering temperature, exchange couplings and magnons", "method": {"name": "r²SCAN+U (U = 1 eV on Pu) fit to collinear orders' energies, with a classical Monte Carlo", "program": "The DFT code and UppASD 6.0.2", "known_error": "Our tests had too few crystals with such spins to give its error."}, "notes": ["The couplings are from the energies of collinear orders, with the relaxed crystal held. 17 runs were made, in cells of up to 40 atoms. The k-meshes have 16 to 36 points.", "The Curie–Weiss temperature is much rougher than an ordering temperature, and can have the wrong sign where couplings compete.", "With the same couplings, quantum spins S would have mean-field and Curie–Weiss temperatures (S + 1)/S times as large as these classical ones.", "With a U the couplings and magnons may still be too strong. Classical spins order too low, which can hide that in the temperature.", "The remaining notes are on the crystal's structure and ground state.", "With spin–orbit coupling a gap in r²SCAN+U is usually too narrow, so it needn't be nearer the real one than the gap without.", "r²SCAN+U can choose the wrong magnetic order, or give one to a crystal that really has none."], "caution": "Some of these results are doubtful; see the notes after them.", "structure": {"cell": {"a": 5.8, "b": 6.099, "c": 10.2, "beta": 124.34}, "sites": [["Na", "4e", 0.2308, 0.039, 0.7327], ["Ac", "2a", 0, 0, 0], ["Pu", "2d", 0.5, 0, 0.5], ["O", "4e", 0.166, 0.1584, 0.4584], ["O", "4e", 0.2661, 0.7257, 0.4172], ["O", "4e", 0.3948, 0.0797, 0.2805]], "relaxed_in": "r²SCAN+U (U = 1 eV on Pu)", "starting_structure": "a calculated one from the Alexandria database"}, "values": {"neel_temperature_K": null}, "ground_state": {"method": "r²SCAN+U", "program": "dft", "energy_above_hull_meV_per_atom": 51, "magnetic_order": "antiferromagnetic"}, "notes_on_the_results": {"notes": ["Because of the f moments of Pu, none of the figures below is given as a value.", "They are fitted to E = −Σ J e·e over pairs of unit vectors, so a positive J favours parallel spins. There are 6 couplings, out to 8.4 Å, which take in those of longer bonds. The fit has no separate term for one bond within that reach, at 8.42 Å, so its coupling is either missing or taken in by others. The fit misses the energies by 0.00 meV per spin, where those energies span 1.7 meV per spin. The spins are Pu 1.0 μB, as their shares of the net moment when all are parallel. Spin–orbit coupling is left out, and the functional describes the f moments of Pu badly, so what follows may be far from the truth.", "The chief couplings in meV, each with the first atom's number of such neighbours and how their spins lie: Pu–Pu +0.05 (2 at 5.80 Å, opposed), +0.08 (4 at 5.94 Å, parallel), +0.04 (4 at 5.96 Å, opposed), +0.02 (2 at 6.10 Å, parallel), −0.56 (2 at 8.42 Å, opposed), −0.20 (2 at 8.42 Å, opposed).", "All of one atom's couplings add up to: Pu +1.60 meV. In such a sum each counts as positive where it favours this order. In the model, parallel spins lie 1.3 meV per spin above this order, with the structure held.", "In the model this order is stable against every small turn, so no spiral, canting or other order lies lower.", "In a classical Monte Carlo (UppASD) it orders at 3.6 K, against 6.2 K in mean field. The order's stiffness depends on distant couplings, which stand in for all longer ones, so the Monte Carlo's figure is rough. The Curie–Weiss temperature is −3.5 K for these classical spins.", "Magnons, by UppASD's linear spin-wave theory without anisotropy: their band is 3.7 meV wide, and long waves travel at 2.3 km/s in the fastest direction and 1.8 in the slowest. But the long waves depend too much on distant couplings for that to be given as a value.", "The remaining notes are on the crystal's structure and ground state.", "The ground state's moments on plutonium are the spins alone, without the orbital moments that spin–orbit coupling brings. The real moments on plutonium, and their order, may be quite different, or they may vanish.", "The ground state's band edges weren't searched for again with spin–orbit coupling, so its gap with that may be too wide."]}, "run_times": {"this_property": ["r²SCAN+U single point, 16 runs (spin-polarised): from 20 s (20 atoms, 36 k-points) to 89 s (40 atoms, 16 k-points) on 16 vCPUs, summing to 16 min.", "r²SCAN+U single point (20 atoms, 36 k-points, spin-polarised): 70 s on 4 vCPUs (Intel Xeon).", "UppASD, classical Heisenberg Monte Carlo temperature scan with the model's ground state and spin waves (4 spins and 32 couplings per cell, supercells of some thousands of spins): 20 s on 16 vCPUs (AMD EPYC).", "Together these used 4.4 vCPU-hours."]}}